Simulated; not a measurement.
{"formula": "Ba2AcSbO6", "space_group": "C2/m", "property": "effective masses", "method": {"name": "r²SCAN without spin–orbit coupling or phonons, as the bare bands' conductivity masses, averaged over each edge's carriers at 300 K", "program": "The DFT code and BoltzTraP2 26.3.1"}, "notes": ["A carrier's mass is the harmonic mean over directions.", "The distance to the next band is the least at one k-point, among the states within 0.1 eV of the edge.", "Spin–orbit coupling on its heavy atoms can change the masses markedly.", "Coordinates of k are in the reciprocal axes of the conventional cell.", "The remaining notes are on the crystal's structure and ground state.", "The gap in r²SCAN is typically 20 to 30% too narrow, by our tests.", "With spin–orbit coupling a gap in r²SCAN is usually too narrow, so it needn't be nearer the real one than the gap without."], "caution": "Some of these results are doubtful; see the notes after them.", "structure": {"cell": {"a": 10.637, "b": 6.155, "c": 6.247, "beta": 124.91}, "sites": [["Ba", "4i", 0.2461, 0, 0.7381], ["Ac", "2a", 0, 0, 0], ["Sb", "2d", 0, 0.5, 0.5], ["O", "4i", 0.2772, 0, 0.2037], ["O", "8j", 0.0411, 0.2709, 0.3198]], "relaxed_in": "r²SCAN", "starting_structure": "a calculated one from the Open Quantum Materials Database"}, "values": {"electron_mass_mₑ": 0.43, "electron_masses_by_direction_mₑ": {"at 13° from the normal to the ab plane": 0.41, "along b": 0.42, "at 13° from a": 0.45}, "electron_density_of_states_mass_mₑ": 0.42, "effective_density_of_conduction_states_at_300_K_per_cm3": 6.7e+18, "conduction_bottom_at": "Γ", "distance_to_the_next_conduction_band_eV": 0.59, "hole_mass_mₑ": 4.4, "hole_masses_by_direction_mₑ": {"along c": 3.2, "normal to the bc plane": 5.4, "along b": 5.5}, "hole_density_of_states_mass_mₑ": 7.2, "effective_density_of_valence_states_at_300_K_per_cm3": 4.8e+20, "valence_top_at": "zone-boundary point k = (0, 0, 0.5)", "distance_to_the_next_valence_band_eV": 0.02}, "ground_state": {"method": "r²SCAN", "program": "dft", "energy_above_hull_meV_per_atom": 0, "magnetic_order": "none"}, "notes_on_the_results": {"notes": ["The remaining notes are on the crystal's structure and ground state.", "The crystal's relaxation began in space group P-1 with 10 atoms in the primitive cell, and ended within 0.03 Å of the higher symmetry of space group C2/m."], "on_the_method": {"known_error": "We have no test on bands as narrow as its holes', whose masses depend strongly on the functional, and whose real carriers often hop as small polarons, while in our tests the electrons' masses of 12 semiconductors were 8% off HSE06's."}}, "run_times": {"this_property": ["r²SCAN single point with band energies, 5 runs (10 atoms, 60 k-points): from 12 s (bands at 320 k-points) to 46 s (bands at 302 k-points) on 16 vCPUs (Intel Xeon), summing to 1.7 min.", "BoltzTraP2, band interpolation and Boltzmann transport (10 atoms, 5 bands, 698 irreducible k-points): 10 s on 4 vCPUs (AMD EPYC).", "Together these used 28 vCPU-minutes."]}}